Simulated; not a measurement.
{"formula": "NaAg2AcF8", "space_group": "I422", "property": "a calculation that gave no result", "of": {"calculation": "magnetocrystalline anisotropy", "settings": {"functional": "r2SCAN", "self-consistent": false}}, "method": {"name": "magnetocrystalline anisotropy, for the crystal as relaxed in r²SCAN", "program": "dft"}, "notes": ["The remaining notes are on the crystal's structure and ground state.", "r²SCAN can choose the wrong magnetic order, or give one to a crystal that really has none."], "caution": "The crystal's structure or ground state is in some doubt; see the notes after the results.", "structure": {"cell": {"a": 5.693, "c": 11.228}, "sites": [["Na", "2a", 0, 0, 0], ["Ag", "4d", 0, 0.5, 0.25], ["Ac", "2b", 0, 0, 0.5], ["F", "16k", 0.192, 0.3136, 0.6218]], "relaxed_in": "r²SCAN", "starting_structure": "a calculated one, made by putting other elements into a structure from the Materials Project or the Crystallography Open Database and relaxing it with the learned potential PET-OMat"}, "ground_state": {"method": "r²SCAN", "program": "dft", "energy_above_hull_meV_per_atom": 27, "magnetic_order": "antiferromagnetic"}, "notes_on_the_results": {"notes": ["The anisotropy is not settled, since the spins' response to spin–orbit coupling could not be solved in second variation. Self-consistent runs, which don't need that response, weren't made.", "The remaining notes are on the crystal's structure and ground state.", "Without a U, the gap in r²SCAN of a compound with moments on an open d shell can be several times too narrow."]}, "run_times": {"this_calculation": ["r²SCAN single point with force-theorem magnetic anisotropy, stopped by an error (24 atoms, 32 k-points, spin-polarised): 58 s on 16 vCPUs (Intel Xeon).", "r²SCAN single point (24 atoms, 32 k-points, spin-polarised): 33 s on 4 vCPUs (Intel Xeon).", "pymatgen, Ewald sums of magnetic dipoles: 1 s on 4 vCPUs (AMD EPYC).", "Together these used 18 vCPU-minutes."]}}